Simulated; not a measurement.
{"reaction": "MoF5(SH) → MoF5 + SH", "what": "Loss of SH from pentafluoro(sulfanyl)molybdenum as a radical, in the gas", "ligands": {"SH": "sulfanyl"}, "about": "Each species is calculated as one uncharged molecule in vacuum, in its lowest form found, whatever its form in a real solid, liquid or vapour. Molecules are chosen to fill series, and some have never been made.", "series": ["Loss of X from MoF5X as a radical, in the gas"], "method": {"program": "The DFT code, in Gaussian basis sets, with all electrons and scalar relativity (X2C).", "structures": "Shapes, conformers and spins were searched with the learned potential OrbMol-v2. The lowest few of each spin were then relaxed in PBE0-D3(BJ), which also gave the harmonic vibrations. That used x2c-TZVPPall on C and H, and the energies' basis on other atoms.", "energies": "Single points on those structures, each with a search for lower electronic states, in x2c-TZVPPall (quadruple zeta from K on) with added diffuse functions, and with no counterpoise correction. Open shells are unrestricted, and so is a singlet where that lowers it. Each species has the spin that is lowest in ωB97M-V, which is the main method. ωB97M(2) is a double hybrid. Its second-order term can fail badly for a partly filled d shell, above all in the first row.", "CCSD(T)": "On restricted Hartree–Fock orbitals, in x2c-TZVPPall, plus MP2's change on going to x2c-QZVPPall with added diffuse functions. Hf to Hg instead have cc-pwCVTZ-PP and cc-pwCVQZ-PP, with core potentials. The valence is correlated, with any shells just under it, and the rest is frozen. It isn't extrapolated to a complete basis.", "thermal_terms": "An ideal gas at 1 bar, of rigid rotors with PBE0-D3(BJ)'s unscaled harmonic vibrations. The entropy of modes under about 100 cm⁻¹ is damped by Grimme's formula. Only one conformer counts, so entropies and free energies of floppy molecules are rough. All the methods share these terms, and the spin–orbit shift.", "charges_and_bond_orders": "Intrinsic charges and spin populations come from the DFT code's own form of intrinsic atomic orbitals, and bond orders are Wiberg–Mayer indices in similar orbitals.", "spin_orbit_coupling": "Its shift is that of self-consistent two-component PBE0, in a triple-zeta basis with spin–orbit core potentials on heavy atoms. A light degenerate radical has its first-order lowering instead, and a free F, Cl or Br atom has its hydride's shift plus that lowering (an atom's from the DFT code's built-in PBE atom)."}, "check_against_measurements": "This reaction counts as unchecked, as the check had too few cases like it. On 30 measured transition metals' bond enthalpies (nearly all to F, Cl or methyl, and none of them to Zr or Hf), ωB97M-V is off by a mean of 18 kJ/mol (4.8%), and passes the marks that were set beforehand.", "check_of_the_search": "Of 139 random reactions that were searched again, with 2.5 times the effort and other random starts, 0 of 263 species and 2 of 32 saddles came out over 4 kJ/mol lower. The largest fall in a barrier was 41 kJ/mol (13%). The reaction enthalpies moved by a mean of 0.1 kJ/mol (0.04%). That leaves out 1 whose repeat hadn't ended.", "products_less_reactants": {"enthalpy_at_298_K_kJ_per_mol": {"ωB97M-V": 105.7, "PBE0-D3(BJ)": 128.7, "r²SCAN-D4": 168.2, "ωB97M(2)": 133.4, "CCSD(T)": 124.3}, "agreement": "The 5 values agree on its sign. They span 63 kJ/mol, or 59% of ωB97M-V's.", "its_parts_kJ_per_mol": {"ωB97M-V electronic energy": 116.5, "spin–orbit shift": -3.3, "PBE0-D3(BJ) zero-point energy": -13.1, "heating to 298 K": 5.6}, "PBE0-D3(BJ)_entropy_at_298_K_J_per_mol_K": 170, "ωB97M-V_Gibbs_energy_at_1_bar_kJ_per_mol": {"298 K": 55, "500 K": 21, "700 K": -12}, "D3(BJ)_dispersion's_part_of_PBE0's_value_kJ_per_mol": 9.0}, "the_broken_bond_in_PBE0-D3(BJ)": {"ligand": "SH", "distances_Å": {"Mo–S": 2.337}, "bond_order": 1.17, "relaxed_force_constant_N_per_m": 223, "ligand's_intrinsic_charge_e": -0.05, "ligand's_Bader_charge_e": -0.17, "electronic_energy_to_part_the_unrelaxed_fragments_kJ_per_mol": 233, "their_relaxation_afterwards_kJ_per_mol": {"the rest": -93, "the ligand": 0}}, "ceilings_on_the_rate": {"method": "A rough ceiling, as no path was searched: the equilibrium constant, times the rate at which the two products would rejoin if every collision of hard spheres 5 Å across did so, and at most kT/h. A barrier to rejoining, a change of spin or the need to line up makes the real rate lower, perhaps by powers of ten. It's the forward rate alone, in the high-pressure limit, so a small molecule at a reactor's pressure can be far slower, and a surface far faster. The rates aren't checked against measurements, and an error of 10 kJ/mol changes one 8-fold at 300 °C. The methods share their entropies, whose error can be tenfold too, and isn't in the spread.", "200 °C": {"log10_of_the_rate_per_s": {"ωB97M-V": 7.0, "PBE0-D3(BJ)": 4.5, "r²SCAN-D4": 0.1, "ωB97M(2)": 4.0, "CCSD(T)": 5.0}, "spread_across_methods_in_powers_of_ten": 6.9, "in_ωB97M-V": {"set_by": "the products' parting", "ΔH_kJ_per_mol": 105, "log10_of_the_prefactor_of_exp(−ΔH/RT)_per_s": 18.7}}, "300 °C": {"log10_of_the_rate_per_s": {"ωB97M-V": 9.0, "PBE0-D3(BJ)": 6.9, "r²SCAN-D4": 3.3, "ωB97M(2)": 6.5, "CCSD(T)": 7.3}, "spread_across_methods_in_powers_of_ten": 5.7, "in_ωB97M-V": {"set_by": "the products' parting", "ΔH_kJ_per_mol": 105, "log10_of_the_prefactor_of_exp(−ΔH/RT)_per_s": 18.6}}, "400 °C": {"log10_of_the_rate_per_s": {"ωB97M-V": 10.4, "PBE0-D3(BJ)": 8.6, "r²SCAN-D4": 5.5, "ωB97M(2)": 8.2, "CCSD(T)": 8.9}, "spread_across_methods_in_powers_of_ten": 4.9, "in_ωB97M-V": {"set_by": "the products' parting", "ΔH_kJ_per_mol": 104, "log10_of_the_prefactor_of_exp(−ΔH/RT)_per_s": 18.4}}}, "species": [{"species": "MoF5(SH)", "name": "pentafluoro(sulfanyl)molybdenum", "formula": "HF5MoS", "spin": "singlet", "starts_relaxed": {"by the learned potential": 24, "by DFT, until clearly higher": 3}, "in_PBE0-D3(BJ)": {"bonds_to_the_centre": [{"ligand": "F", "count": 4, "distances_Å": {"Mo–F": 1.827}, "bond_order": 0.8, "relaxed_force_constant_N_per_m": 439, "ligand's_intrinsic_charge_e": -0.41}, {"ligand": "F", "count": 1, "distances_Å": {"Mo–F": 1.843}, "bond_order": 0.74, "relaxed_force_constant_N_per_m": 409, "ligand's_intrinsic_charge_e": -0.42}, {"ligand": "SH", "count": 1, "distances_Å": {"Mo–S": 2.337}, "bond_order": 1.17, "relaxed_force_constant_N_per_m": 223, "ligand's_intrinsic_charge_e": -0.05}], "angles_degrees": {"F–Mo–F": [84, 85, 97, 115, 160, 161], "F–Mo–S": [80, 98, 165]}, "centre's_charge_e": {"intrinsic": 2.1, "Bader": 3.01}, "dipole_moment_D": 2.16, "highest_filled_level_eV": -9.07, "orbital_gap_eV": 4.01, "zero_point_energy_kJ_per_mol": 58.3, "entropy_at_298_K_J_per_mol_K": 389, "strongest_harmonic_infrared_bands_[cm⁻¹,km/mol]": [[393, 43], [655, 90], [706, 174], [722, 430], [760, 117]], "atoms_Å": "Mo 0.000 0.000 0.000; F -0.558 0.642 -1.617; F 1.179 -0.995 -0.973; F 0.514 1.745 0.300; F -1.487 0.470 0.969; F 1.093 -0.367 1.417; S -1.155 -2.031 -0.051; H -2.236 -1.669 0.656"}}, {"species": "MoF5", "name": "molybdenum pentafluoride", "formula": "F5Mo", "spin": "doublet", "⟨S²⟩_in_ωB97M-V": 0.752, "starts_relaxed": {"by the learned potential": 16, "by DFT, until clearly higher": 6}, "in_PBE0-D3(BJ)": {"bonds_to_the_centre": [{"ligand": "F", "count": 2, "distances_Å": {"Mo–F": 1.809}, "bond_order": 0.88, "relaxed_force_constant_N_per_m": 308, "ligand's_intrinsic_charge_e": -0.41}, {"ligand": "F", "count": 2, "distances_Å": {"Mo–F": 1.863}, "bond_order": 0.75, "relaxed_force_constant_N_per_m": 431, "ligand's_intrinsic_charge_e": -0.48}, {"ligand": "F", "count": 1, "distances_Å": {"Mo–F": 1.789}, "bond_order": 0.9, "relaxed_force_constant_N_per_m": 513, "ligand's_intrinsic_charge_e": -0.38}], "angles_degrees": {"F–Mo–F": [89, 90, 91, 111, 124, 178]}, "centre's_charge_e": {"intrinsic": 2.16, "Bader": 2.9}, "centre's_intrinsic_spin_population": 0.84, "dipole_moment_D": 0.72, "highest_filled_level_eV": -8.03, "orbital_gap_eV": 3.21, "zero_point_energy_kJ_per_mol": 29.0, "entropy_at_298_K_J_per_mol_K": 363, "strongest_harmonic_infrared_bands_[cm⁻¹,km/mol]": [[218, 48], [236, 8], [660, 242], [703, 349], [776, 226]], "atoms_Å": "Mo 0.000 0.000 0.000; F -1.335 -0.711 -0.993; F 1.244 -0.888 -1.066; F 0.786 1.570 -0.342; F -1.269 0.837 1.077; F 0.437 -1.081 1.383"}}, {"species": "SH", "name": "sulfanyl radical", "formula": "HS", "smiles": "[SH]", "spin": "doublet", "⟨S²⟩_in_ωB97M-V": 0.753}], "run_times": ["search over shapes, conformers and spins, with the learned potential OrbMol-v2, 3 runs (2 to 8 atoms): 11 to 33 s each on 4 vCPUs (AMD EPYC, Intel Xeon).", "PBE0-D3(BJ) relaxations and vibrations, in the DFT code, 3 runs (2 to 8 atoms): 5 to 1,062 s each on 4 vCPUs (AMD EPYC).", "single points in four functionals, with PBE0's charges and bond orders, in the DFT code, 3 runs (2 to 8 atoms): 8 to 118 s each on 4 vCPUs (AMD EPYC).", "PBE0 single points without and with spin–orbit coupling, in the DFT code, 3 runs (2 to 8 atoms): 4 to 39 s each on 4 vCPUs (AMD EPYC).", "CCSD(T) in a triple-zeta basis, and MP2 in a quadruple-zeta one, in the DFT code (8 atoms): 91 s on 16 vCPUs (AMD EPYC).", "CCSD(T) in a triple-zeta basis, and MP2 in a quadruple-zeta one, in the DFT code (6 atoms): 428 s on 8 vCPUs (AMD EPYC).", "CCSD(T) in a triple-zeta basis, and MP2 in a quadruple-zeta one, in the DFT code (2 atoms): 4 s on 4 vCPUs (AMD EPYC).", "PBE0-D3(BJ) single points of the two unrelaxed fragments, in the DFT code (6 atoms): 13 s on 4 vCPUs (AMD EPYC)."]}